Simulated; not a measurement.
{"title": "On fluorinated monoclinic ZrO₂(-111), with 18.0 F per nm², one Zr atom takes 3 hfac in exchange for the surface's halide", "sort": "ligand exchange", "process": "A model of a step in thermal atomic layer etching. Materials and reagents are varied systematically, so this pair needn't be a known or workable etch.", "surface": "fluorinated monoclinic ZrO₂(-111), with 18.0 F per nm². The reacting atom is one of the top Zr atoms, chosen for its bonds to F. As prepared it has 5 F and 3 O as neighbours, of which 1 F is terminal. But the starting surface here is a rebuilt form that a search found, 0.85 eV below the prepared one in r²SCAN+rVV10, in which the Zr atom has already come out onto the surface, 6.4 Å from its site, and has 6 F as neighbours. An O and an F have also traded sites 8 Å from that atom, which gives 0.2 eV of that gain.", "notation": "Each energy is that of its equation's right side less the left, so it's negative where energy is released. What isn't in square brackets is a gas. hfac is hexafluoroacetylacetonate.", "series": [{"series": "On fluorides and fluorinated surfaces, a metal atom takes 3 hfac in exchange for the surface's halide", "what_changes": "the surface", "here": "fluorinated monoclinic ZrO₂(-111), with 18.0 F per nm²"}, {"series": "On fluorinated monoclinic ZrO₂(-111), with 18.0 F per nm², one Zr atom takes 3 of an anionic ligand in exchange for the surface's halide", "what_changes": "the ligand", "here": "hfac"}, {"series": "On fluorinated monoclinic ZrO₂(-111), with 18.0 F per nm², one Zr atom takes one hfac after another", "what_changes": "their number", "here": 3}], "method": {"slab": "The slab was cut from the bulk crystal, with 3 trilayers, of which the lowest is held. Some of the top layer's O were each exchanged for two F, at places that were sought with the learned potential PET-MAD and ranked in r²SCAN+rVV10. That layer is an oxyfluoride, with about a quarter of the F below the surface. Its back has the same ending, which is held too. For this record DFT relaxed all but the 48 held atoms of the slab's 132 (Zr₃₆O₄₈F₄₈), in a periodic cell of 11.97 by 12.18 Å at 114° (1.33 nm²) that is 30 Å high.", "dft": "Plane-wave PAW DFT in our DFT code, with a cutoff of 570 eV (around which the plane waves fade out), the Γ point alone, Gaussian smearing of 0.02 eV and a dipole correction. Each gas is one molecule in a box, at the same cutoff. Structures were converged on r²SCAN+rVV10's own forces, to 0.03 eV/Å unless a doubt says otherwise, by our optimiser, in which a learned potential only chooses the next point. Each energy is then a single point with a search for lower electronic states, magnetic ones included. The values in HSE06-D3(BJ), rev-vdW-DF2, RPBE and ωB97M-V are such single points on r²SCAN+rVV10's structures, and not those methods' own minima or saddles. RPBE has no dispersion term, so can put a state that dispersion binds, as it does a large adsorbed molecule, far too high.", "search": "Each changed surface was searched with the potential PET-MAD-S 1.6, learned from r²SCAN without spin, with D3(BJ) added, in 528 to 768 relaxations from random starts, short hot dynamics, ligands placed anew and hops of anions. Only forms in which every ligand is whole and bonded to the reacting atom, and no other metal atom has moved by over 1.6 Å, were counted. Those counts include a deeper search, from new starts and with more moves of anions, for the starting surface, the surface with 2 hfac on its Zr atom and 2 F fewer, the surface with 3 hfac on its Zr atom and 3 F fewer and the surface without its Zr atom and 4 F. The prepared surface stays the start unless DFT puts another form over 0.1 eV lower. For the surface with 2 hfac on its Zr atom and 2 F fewer, DFT also relaxed a form that was found from another start, or on the matching slab of Hf. For the surface with 3 hfac on its Zr atom and 3 F fewer, DFT also relaxed a form that was found from another start, or on the matching slab of Hf. A further search began from a form of the state before that DFT had relaxed. The vacancy was also searched without the limit on moves, which found nothing over 0.1 eV below the given form. More starts were then made from these states' forms and their relatives' (with other ligands, or more or fewer, on this slab or a like one), and most were first relaxed and ranked with a second learned potential. Such a start led DFT to the given form of [the starting surface], [the surface with 3 hfac on its Zr atom and 3 F fewer] and [the surface without its Zr atom and 4 F]. This record's counts and times leave out that ranking, and the starts that weren't kept. Molecules' shapes and spins were searched with the learned potential OrbMol-v2. DFT relaxed the lowest one or few of each, and its own lowest is given. A lower form may exist."}, "known_errors": ["This sort missed our check against the temperatures at which chlorosilanes and TiCl₄ begin to etch fluoride powders, which tests only an order. Over 17 cases, the energy of an atom's whole removal from one flat face in r²SCAN+rVV10 put 28 of 38 like pairs (74%) in the measured order, where the mark was 75% and chance gives 50%. Those cases rest on seven slabs, and no other ligand or sort of surface was tested.", "A search with twice the effort and another seed led DFT to a form of one of the changed surfaces over 0.1 eV lower in 11 of 46 repeated cases (by up to 1.33 eV). Those repeats were made without any deeper search. On halides, slabs with 1.5 to 2.1 times the atoms changed 12 cases' energies by 0.076 eV on average (2.1% of their mean size), and by at most 0.22. VASP, on the same structures and where it found the same total moments, changed 26 cases' energies by 0.035 eV on average (1.3% of their mean size), and by at most 0.18. A finer k-mesh changed 24 cases' energies by 0.007 eV on average (0.2% of their mean size), and by at most 0.08.", "With two or more ligands on the atom, one search alone can miss a far lower form. ", "Molecules and crystals passed our check of the changes between like cases, against measured or tabulated enthalpies, which include the vibrations that these energies lack. r²SCAN+rVV10's mean errors, with their shares of the enthalpies' mean size, were 0.17 eV (5%) for 19 sublimations of halides, 0.10 eV (9%) for 13 gaseous dimers and adducts, 0.31 eV (33%) for 9 gas reactions that each exchange two to four F for Cl (half of it from InF₃ alone) and 0.33 eV (35%) for 4 reactions that form gaseous acetylacetonates. In the first two groups its values mostly lie above the enthalpies. On r²SCAN+rVV10's structures the four shares were 4, 8, 50 and 52% in HSE06-D3(BJ); 11, 10, 39 and 46% in rev-vdW-DF2; 43, 42, 41 and 53% in RPBE; 4, 5, 35 and 24% in ωB97M-V.", "Energies are electronic ones, extrapolated to no smearing, with no zero-point, thermal or entropy terms and no spin–orbit coupling. They hold for this slab and coverage, and the slab's size wasn't varied for this case.", "These are differences between minima. No barrier was calculated, nor any decomposition of the ligands, and each gas is the one written molecule, though some would condense or form larger ones."], "doubts": ["Some of these results are doubtful; see the notes after them."], "values": [{"quantity": "energy to take up the last ligand from its acid", "definition": "[the surface with 2 hfac on its Zr atom and 2 F fewer] + Hhfac → [the surface with 3 hfac on its Zr atom and 3 F fewer] + HF", "eV": {"r²SCAN+rVV10": -0.01, "HSE06-D3(BJ)": 0.23, "rev-vdW-DF2": 0.2, "RPBE": 1.26, "ωB97M-V": -0.02}, "agreement": "The 4 methods with dispersion lie on both sides of zero, and span 0.25 eV."}, {"quantity": "energy for the atom to leave with its ligands", "definition": "[the surface with 3 hfac on its Zr atom and 3 F fewer] → [the surface without its Zr atom and 4 F] + ZrF(hfac)₃", "eV": {"r²SCAN+rVV10": 3.29, "HSE06-D3(BJ)": 2.91, "rev-vdW-DF2": 2.3, "RPBE": -1.11, "ωB97M-V": 3.38}, "agreement": "The 4 methods with dispersion agree on the sign, and span 1.08 eV, or 33% of r²SCAN+rVV10's value. RPBE, without dispersion, has the opposite sign to r²SCAN+rVV10."}, {"quantity": "energy for the atom to leave as its plain halide", "definition": "[the starting surface] → [the surface without its Zr atom and 4 F] + ZrF₄", "eV": {"r²SCAN+rVV10": 2.66, "HSE06-D3(BJ)": 2.46, "rev-vdW-DF2": 2.09, "RPBE": 0.89, "ωB97M-V": 2.71}, "agreement": "The 4 methods with dispersion agree on the sign, and span 0.62 eV, or 23% of r²SCAN+rVV10's value. RPBE, without dispersion, has the same sign as r²SCAN+rVV10."}, {"quantity": "energy of the whole removal from this site", "definition": "[the starting surface] + 3 Hhfac → [the surface without its Zr atom and 4 F] + ZrF(hfac)₃ + 3 HF", "eV": {"r²SCAN+rVV10": 2.14, "HSE06-D3(BJ)": 2.09, "rev-vdW-DF2": 1.9, "RPBE": 1.78, "ωB97M-V": 2.07}, "agreement": "The 4 methods with dispersion agree on the sign, and span 0.24 eV, or 11% of r²SCAN+rVV10's value. RPBE, without dispersion, has the same sign as r²SCAN+rVV10."}], "notes": ["With 2 hfac, 1 of the surface's own O has changed site. That state's energy includes this, on which the methods can differ much.", "With 3 hfac, 1 of the surface's own O has changed site. That state's energy includes this, on which the methods can differ much.", "With 3 hfac, the Zr atom has moved 6.5 Å from its place in the rebuilt surface."], "states": {"about": "All of these are r²SCAN+rVV10's, unless a key names another method. An atom's number is its place in the cell, and a bonded neighbour is any atom within about 1.3 times the sum of the covalent radii. A slab's gap and edges are those of the whole thin slab at its k-points, surface states and underside included, so they aren't the material's own. Where a molecule has no bound empty level, its LUMO is a state of its box. The dipole is the whole cell's, and is positive where its positive end is on top. Numbers differ from state to state. Positions are those of the reacting atom, its ligands and their bonded neighbours, or of the atoms around a vacancy, with the vacuum along +z.", "each": [{"state": "the starting surface", "formula": "Zr₃₆O₄₈F₄₈", "other_starts_relaxed_by_dft_lie_higher_by_eV": [0.19, 0.33, 0.33, 0.37, 0.37, 0.43, 0.43, 0.85], "bonded_neighbours_Å": {"Zr112": "F128 1.89, F131 1.89, F95 1.90, F124 2.22, F130 2.22, F127 2.24"}, "bonds_that_tie_it_to_the_surface_Å": {"Zr112": [2.22, 2.22, 2.24]}, "bader_charges_e": {"Zr112": 2.82}, "gap_eV": {"r²SCAN+rVV10": 4.6, "HSE06-D3(BJ)": 5.74}, "band_edges_from_the_vacuum_eV": {"r²SCAN+rVV10": {"highest_filled": -9.79, "lowest_empty": -5.18}, "HSE06-D3(BJ)": {"highest_filled": -10.65, "lowest_empty": -4.91}}, "dipole_e_Å": -0.2, "positions_Å": "F95 0.27 -3.77 18.82; Zr112 -0.48 -2.16 18.16; F124 -1.20 -0.70 16.65; F127 0.88 -2.41 16.40; F128 -1.99 -1.82 19.26; F130 -1.85 -3.40 16.92; F131 0.73 -0.84 18.77"}, {"state": "the surface with 2 hfac on its Zr atom and 2 F fewer", "formula": "Zr₃₆C₁₀H₂O₅₂F₅₈", "other_starts_relaxed_by_dft_lie_higher_by_eV": [0.15, 0.15, 0.19, 0.19, 0.22, 1.5, 1.5, 1.5, 1.6], "bonded_neighbours_Å": {"Zr112": "F120 2.08, F100 2.10, F128 2.14, O145 2.11, O131 2.11, O157 2.11, O143 2.13"}, "bonds_that_tie_it_to_the_surface_Å": {"Zr112": [2.08, 2.1, 2.14]}, "ligands'_bonds_to_metal_atoms_Å": ["hfac: O131–Zr112 2.11, O143–Zr112 2.13", "hfac: O145–Zr112 2.11, O157–Zr112 2.11"], "rise_from_its_starting_place_Å": -0.16, "bader_charges_e": {"Zr112": 2.81, "O131": -1.21, "O143": -1.2, "O145": -1.21, "O157": -1.2, "sum over the ligands": -1.22}, "gap_eV": {"r²SCAN+rVV10": 3.18, "HSE06-D3(BJ)": 4.02}, "dipole_e_Å": 1.01}, {"state": "the surface with 3 hfac on its Zr atom and 3 F fewer", "formula": "Zr₃₆C₁₅H₃O₅₄F₆₃", "other_starts_relaxed_by_dft_lie_higher_by_eV": [0.09, 0.27, 0.39, 0.41, 0.45, 0.66, 1.52, 1.67, 1.72, 1.8], "bonded_neighbours_Å": {"Zr111": "F129 2.13, F126 2.14, F123 2.18, O130 2.13, O156 2.13, O142 2.17, O170 2.19, O144 2.21"}, "bonds_that_tie_it_to_the_surface_Å": {"Zr111": [2.13, 2.14, 2.18]}, "ligands'_bonds_to_metal_atoms_Å": ["hfac: O130–Zr111 2.13, O142–Zr111 2.17", "hfac: O144–Zr111 2.21, O156–Zr111 2.13", "hfac: O158–Zr102 2.14, O170–Zr111 2.19"], "rise_from_its_starting_place_Å": -0.06, "bader_charges_e": {"Zr111": 2.83, "O130": -1.21, "O142": -1.19, "O144": -1.19, "O156": -1.22, "O158": -1.24, "O170": -1.22, "sum over the ligands": -2.0}, "gap_eV": {"r²SCAN+rVV10": 3.02, "HSE06-D3(BJ)": 3.82}, "band_edges_from_the_vacuum_eV": {"r²SCAN+rVV10": {"highest_filled": -7.37, "lowest_empty": -4.36}, "HSE06-D3(BJ)": {"highest_filled": -7.86, "lowest_empty": -4.04}}, "dipole_e_Å": 0.83, "positions_Å": "Zr102 -1.77 -0.33 14.74; Zr111 -5.79 1.66 18.10; F123 -6.83 2.96 16.70; F126 -4.52 1.97 16.41; F129 -7.04 0.40 16.92; O130 -5.67 3.60 18.96; C131 -6.54 4.45 19.33; C132 -5.91 5.80 19.70; F133 -6.84 6.75 19.91; F134 -5.08 6.21 18.75; F135 -5.21 5.66 20.84; C136 -7.89 4.24 19.49; C137 -8.42 2.96 19.28; C138 -9.90 2.68 19.58; F139 -10.57 3.78 19.93; F140 -9.98 1.80 20.59; F141 -10.47 2.14 18.50; O142 -7.80 1.95 18.87; H143 -8.53 5.04 19.81; O144 -3.72 2.03 18.80; C145 -3.24 2.15 19.94; C146 -1.84 2.79 19.97; F147 -1.98 4.12 20.02; F148 -1.16 2.47 18.87; F149 -1.14 2.41 21.04; C150 -3.86 1.81 21.15; C151 -5.10 1.21 21.14; C152 -5.80 0.85 22.45; F153 -4.96 0.90 23.50; F154 -6.33 -0.37 22.40; F155 -6.79 1.73 22.67; O156 -5.81 0.96 20.11; H157 -3.34 1.96 22.09; O158 -1.78 -0.23 16.88; C159 -1.74 -0.79 18.01; C160 -0.36 -0.88 18.69; F161 -0.05 -2.14 18.99; F162 0.59 -0.36 17.93; F163 -0.41 -0.18 19.85; C164 -2.79 -1.33 18.74; C165 -4.16 -1.12 18.54; C166 -5.10 -2.08 19.30; F167 -6.37 -1.76 19.11; F168 -4.90 -3.34 18.88; F169 -4.84 -2.06 20.62; O170 -4.70 -0.22 17.85; H171 -2.51 -2.01 19.54"}, {"state": "Hhfac", "formula": "C₅H₂O₂F₆", "bonded_neighbours_Å": {"H1": "O14 1.01"}, "bader_charges_e": {"H1": 0.65, "O14": -1.16}}, {"state": "HF", "formula": "HF", "bonded_neighbours_Å": {"H1": "F2 0.92"}, "bader_charges_e": {"H1": 0.72, "F2": -0.72}}, {"state": "the surface without its Zr atom and 4 F", "formula": "Zr₃₅O₄₈F₄₄", "other_starts_relaxed_by_dft_lie_higher_by_eV": [0.06, 0.09, 0.1, 0.12, 0.15, 1.17, 1.21, 1.3, 1.33, 1.37], "bonded_neighbours_Å": {"F123": "Zr105 1.89", "F126": "Zr111 1.89", "F121": "Zr102 1.89", "Zr105": "F123 1.89, F99 2.23, O92 2.12, O109 2.15, O89 2.19, O86 2.23, O79 2.25", "F124": "Zr106 1.90", "Zr112": "F127 1.88, F117 2.12, F100 2.24, F114 2.41, O85 2.06, O109 2.15, O89 2.16", "Zr106": "F124 1.90, F119 2.19, O88 2.11, O108 2.13, O85 2.16, O91 2.25, O80 2.30"}, "gap_eV": {"r²SCAN+rVV10": 4.55, "HSE06-D3(BJ)": 5.69}, "dipole_e_Å": 0.01, "positions_Å": "Zr105 8.45 9.46 14.56; Zr106 14.61 13.20 14.60; Zr112 11.37 10.92 15.24; F121 5.50 10.90 16.69; F123 8.24 9.57 16.44; F124 14.81 12.93 16.47; F126 4.81 7.33 17.01"}, {"state": "ZrF(hfac)₃", "formula": "ZrC₁₅H₃O₆F₁₉", "other_starts_relaxed_by_dft_lie_higher_by_eV": [0.1], "bonded_neighbours_Å": {"Zr1": "F2 1.90, O15 2.15, O43 2.15, O17 2.15, O29 2.20, O31 2.20, O3 2.20"}, "bader_charges_e": {"Zr1": 2.76, "F2": -0.67, "O3": -1.22, "O15": -1.2, "O17": -1.2, "O29": -1.22, "O31": -1.22, "O43": -1.2}, "homo_lumo_gap_eV": {"r²SCAN+rVV10": 3.24, "HSE06-D3(BJ)": 4.08}, "positions_Å": "Zr1 10.40 11.60 11.39; F2 9.70 13.21 12.12; O3 11.39 11.11 9.50; C4 10.95 10.79 8.36; C5 12.00 10.17 7.44; F6 12.50 9.07 8.01; F7 11.51 9.85 6.24; F8 13.01 11.03 7.26; C9 9.64 10.97 7.91; C10 8.71 11.60 8.73; C11 7.30 11.88 8.20; F12 7.13 11.44 6.95; F13 7.04 13.19 8.23; F14 6.40 11.26 8.98; O15 8.90 12.02 9.91; H16 9.37 10.67 6.91; O17 12.19 12.80 11.36; C18 13.42 12.52 11.26; C19 14.29 13.73 10.88; F20 15.59 13.41 10.81; F21 13.91 14.20 9.69; F22 14.14 14.70 11.78; C23 14.01 11.28 11.47; C24 13.22 10.21 11.88; C25 13.87 8.86 12.19; F26 13.35 7.91 11.40; F27 13.63 8.52 13.46; F28 15.20 8.87 12.01; O29 11.98 10.21 12.05; H30 15.07 11.17 11.37; O31 9.52 9.65 10.91; C32 9.31 8.62 11.60; C33 9.01 7.37 10.76; F34 10.03 7.13 9.92; F35 7.91 7.58 10.02; F36 8.81 6.28 11.50; C37 9.32 8.54 12.99; C38 9.52 9.69 13.74; C39 9.45 9.61 15.27; F40 8.51 10.43 15.73; F41 9.19 8.38 15.71; F42 10.63 10.00 15.79; O43 9.74 10.85 13.30; H44 9.12 7.60 13.48"}, {"state": "ZrF₄", "formula": "ZrF₄", "bonded_neighbours_Å": {"Zr1": "F5 1.90, F3 1.90, F2 1.90, F4 1.90"}, "bader_charges_e": {"Zr1": 2.75, "F5": -0.69}}]}, "notes_on_the_results": {"doubts": ["In the surface with 2 hfac on its Zr atom and 2 F fewer the ligands come within 2.9 Å of their periodic images, so its energy is that of a crowded layer.", "In the surface with 3 hfac on its Zr atom and 3 F fewer the ligands come within 2.5 Å of their periodic images, so its energy is that of a crowded layer."]}, "run_times": ["r²SCAN+rVV10 relaxation in our DFT code, with the learned potential PET-MAD choosing the steps, 60 runs (127 to 171 atoms): 41 to 488 s each on 16 vCPUs (AMD EPYC, AMD EPYC 9755, Intel Xeon, Intel Xeon 6975P-C).", "r²SCAN+rVV10 single point in our DFT code, with a search for lower electronic states, 60 runs (127 to 171 atoms): 79 to 671 s each on 16 vCPUs (AMD EPYC, AMD EPYC 9755, Intel Xeon).", "search for low forms with the learned potential PET-MAD and D3(BJ), 15 runs (127 to 171 atoms): 1,360 to 5,930 s each on 16 vCPUs (AMD EPYC, Intel Xeon).", "search for low forms with the learned potential PET-MAD and D3(BJ), 2 runs (132 atoms): 2,909 to 4,368 s each on 32 vCPUs (AMD EPYC, Intel Xeon).", "rev-vdW-DF2 single point in our DFT code, with a search for lower electronic states, 5 runs (127 to 171 atoms): 91 to 178 s each on 16 vCPUs (AMD EPYC, AMD EPYC 9755).", "RPBE single point in our DFT code, with a search for lower electronic states, 5 runs (127 to 171 atoms): 67 to 140 s each on 16 vCPUs (AMD EPYC, AMD EPYC 9755).", "HSE06-D3(BJ) single point in our DFT code, with a search for lower electronic states, 5 runs (127 to 171 atoms): 18 to 25 s each on one H100.", "ωB97M-V single point in our DFT code, with a search for lower electronic states, 5 runs (127 to 171 atoms): 46 to 61 s each on one H100.", "search for a molecule's low forms with the learned potential OrbMol-v2, 4 runs (2 to 44 atoms): 13 to 651 s each on 8 vCPUs (AMD EPYC, Intel Xeon).", "r²SCAN+rVV10 relaxation of a molecule in our DFT code, with the learned potential OrbMol-v2 choosing the steps, 5 runs (2 to 44 atoms): 12 to 122 s each on 16 vCPUs (AMD EPYC).", "r²SCAN+rVV10 single point of a molecule in our DFT code, with a search for lower electronic states, 3 runs (15 to 44 atoms): 29 to 102 s each on 16 vCPUs (AMD EPYC).", "rev-vdW-DF2 single point of a molecule in our DFT code, with a search for lower electronic states, 2 runs (15 to 44 atoms): 20 to 68 s each on 16 vCPUs (AMD EPYC).", "RPBE single point of a molecule in our DFT code, with a search for lower electronic states, 2 runs (15 to 44 atoms): 13 to 31 s each on 16 vCPUs (AMD EPYC).", "HSE06-D3(BJ) single point of a molecule in our DFT code, with a search for lower electronic states, 3 runs (5 to 44 atoms): 12 to 19 s each on one H200.", "ωB97M-V single point of a molecule in our DFT code, with a search for lower electronic states, 3 runs (5 to 44 atoms): 14 to 46 s each on one H200.", "r²SCAN+rVV10 single point of a molecule in our DFT code, with a search for lower electronic states, 2 runs (2 to 5 atoms): 32 to 44 s each on 8 vCPUs (AMD EPYC).", "rev-vdW-DF2 single point of a molecule in our DFT code, with a search for lower electronic states, 2 runs (2 to 5 atoms): 18 to 20 s each on 8 vCPUs (AMD EPYC).", "RPBE single point of a molecule in our DFT code, with a search for lower electronic states, 2 runs (2 to 5 atoms): 9 to 12 s each on 8 vCPUs (AMD EPYC).", "HSE06-D3(BJ) single point of a molecule in our DFT code, with a search for lower electronic states (2 atoms): 19 s on 8 vCPUs (AMD EPYC).", "ωB97M-V single point of a molecule in our DFT code, with a search for lower electronic states (2 atoms): 66 s on 8 vCPUs (AMD EPYC)."]}